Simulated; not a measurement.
{"title": "HBr turning OH into H₂O, on bare amorphous InGaZnO₄ (after 1 HBr), with its Br going to In", "sort": "an anion's removal by an acid", "process": "chemical etching, by neutral molecules or atoms in a vacuum, with no ions, light or solvent", "equation": "*In + *OH + HBr(g) → *In–Br + H₂O(g)", "notation": "A star marks an atom that is bound to the rest of the solid, a dot a dangling bond, and (g) one molecule or atom in the gas. A cation is written with every halogen that touches it, shared ones included, and without its other anions, so that isn't its valence.", "surface": "bare amorphous InGaZnO₄. The surface had already been through *In + *O + HBr(g) → *In–Br + *O–H. Each earlier step gave the lowest such product that a search found, whatever its barrier.", "molecules": ["HBr, hydrogen bromide"], "series": [{"series": "A molecule parts over two of the surface's atoms (the etchant: HBr; the proton's relay: none; the earlier steps: 1 × HBr on one anion; the atoms to which its halves are drawn: a cation and OH)", "what_changes": "the surface and its site", "here": "bare amorphous InGaZnO₄; In and OH"}, {"series": "A molecule parts over two of the surface's atoms (the etchant: HX; the proton's relay: none; the surface: bare amorphous InGaZnO₄; the earlier steps: 1 × HX on one O; the atoms to which its halves are drawn: In and OH)", "what_changes": "the halogen X", "here": "Br"}], "method": {"slab": "The slab was cut from a glass that the learned potential PET-MAD-S 1.6 quenched from the melt, and that r²SCAN+rVV10 relaxed to zero stress. Its lower part is held, and carries three split water molecules. That potential placed the water, and annealed the slab, and r²SCAN+rVV10 then chose among several forms. For this record DFT relaxed all but the 49 held atoms of the slab's 95 (Ga₁₂In₁₂Zn₁₂H₇O₅₁Br), in a periodic cell of 10.83 by 10.76 Å at 88° (1.16 nm²) that is 27.5 Å high.", "dft": "Plane-wave PAW DFT, with a cutoff of 540 eV (around which the plane waves fade out), the Γ point alone, Gaussian smearing of 0.01 eV and a dipole correction. Each gas is one molecule in a box, at the same cutoff. Structures were converged on r²SCAN+rVV10's own forces, to 0.03 eV/Å unless a doubt says otherwise, by our optimiser, in which a learned potential only chooses the next point. Each energy is then a single point with a search for lower electronic states, magnetic ones included. The values in HSE06-D3(BJ), rev-vdW-DF2, RPBE and ωB97M-V are such single points on r²SCAN+rVV10's structures, and not those methods' own minima or saddles. RPBE has no dispersion term, so can put a state that dispersion binds, as it does a large adsorbed molecule, far too high.", "search": "Paths were searched with the potential PET-MAD (PET-MAD-S 1.6, learned from r²SCAN without spin), with D3(BJ) added. From 1 choice of reacting atoms it relaxed 108 poses with the bonds half made, tried to climb from 2 of them to saddles, and drove the bonds from 10 other starts, and found 7 paths, repeats included. 2 of the lowest paths were then tried in DFT. The record gives one that runs downhill from the gas if there is one, and otherwise the lowest, preferring those without side reactions. Each saddle has a negative curvature in DFT, and was followed down on both sides. A lower path, or another reaction altogether, may exist. Any barrier between the gas and the path's start wasn't searched for in DFT. Beside those counts, a second search from 20 new starts, with another learned potential, offered DFT two further paths. The path that is given came from it. The lowest product was also sought by a second search, from new starts.", "zero_point_terms": "They are harmonic, from the vibrations of 13 atoms at and around the reacting bonds, with all the others held.", "warnings": "The optimiser's points go through the program's interface for dynamics, which can warn of a trajectory's energy whenever the search jumps to an unrelated structure. A real change of electronic state at a given structure shows against its single point, and is then listed as a doubt."}, "known_errors": ["This sort of step hasn't been checked against measurements. Where 17 saddles from the same search were set against experiments, mostly for small molecules on silicon and metals, r²SCAN+rVV10's energy from the gas was off by 0.38 eV on average (70% of their mean size), and too low in 16.", "In a random 44 steps with a whole barrier, a harder search from another seed moved that by a mean 0.04 eV (3%), and lowered no highest saddle by over 0.05 eV, but in two it found only a barrier 0.3 or 0.5 eV (5 or 48%) higher. Of eight with a partial or stray path, it lowered one by 1.05 eV (75% of those barriers' mean). Of 11 with no barrier, it gave a saddle in one. ", "Energies are electronic ones, extrapolated to no smearing, with no zero-point, thermal or entropy terms and no spin–orbit coupling. They hold for this slab and coverage, and the slab's size wasn't varied for this case.", "A surface that earlier steps prepared may not be in its lowest form. "], "doubts": ["This is one patch of 1.2 nm² of one glass, whose sites differ from each other and from other patches'.", "Some of these results are doubtful; see the notes after them."], "reacting_bonds": {"mechanism_searched": "The molecule's Br goes to In. Its H goes to OH, which leaves as H₂O.", "site_and_mechanism": "over two bonded atoms", "bonds_to_form": ["In63–Br96", "O82–H97"], "bonds_to_break": ["Br96–H97"], "bonds_free_to_break_or_stay": ["O82–In63", "O82–Ga84"]}, "outcome": "One saddle was found on the path. The step's largest rise is from the path's end to the products apart. No H₂O forms on this path, since its O passes an old proton on as it takes the new one, so the path only splits the acid. Once what leaves is taken away, Br96 moves by 3.4 Å and bonds to Ga84. No path with both motions was calculated, and one may rise higher.", "values": [{"quantity": "barrier, on a path that forms no H₂O", "definition": "The energy of the saddle less that of the path's start.", "eV": {"r²SCAN+rVV10": 0.4, "HSE06-D3(BJ)": 0.42, "rev-vdW-DF2": 0.36, "RPBE": 0.32, "ωB97M-V": 0.45}, "agreement": "The slab's 4 methods with dispersion span 0.09 eV, or 23% of r²SCAN+rVV10's value.", "zero_point_term_to_add_eV": {"r²SCAN+rVV10": -0.04}}, {"quantity": "saddle's energy from the gas, on a path that forms no H₂O", "definition": "The energy of the saddle less that of the reactants apart. It's negative where the saddle lies below the gas's level.", "eV": {"r²SCAN+rVV10": -0.32, "HSE06-D3(BJ)": -0.27, "rev-vdW-DF2": -0.26, "RPBE": 0.16, "ωB97M-V": -0.11}, "agreement": "The slab's 4 methods with dispersion agree on the sign, and span 0.21 eV, or 66% of r²SCAN+rVV10's value. RPBE, without dispersion, has the opposite sign to r²SCAN+rVV10.", "zero_point_term_to_add_eV": {"r²SCAN+rVV10": -0.01}}, {"quantity": "reverse barrier, with further reactions", "definition": "The energy of the saddle less that of the path's end. It isn't that of the equation as written, since other bonds have changed too (in the path's end, O74–H95 formed, and O82–H95 parted).", "eV": {"r²SCAN+rVV10": 1.3, "HSE06-D3(BJ)": 1.43, "rev-vdW-DF2": 1.24, "RPBE": 1.41, "ωB97M-V": 1.58}, "agreement": "The slab's 4 methods with dispersion span 0.34 eV, or 26% of r²SCAN+rVV10's value.", "zero_point_term_to_add_eV": {"r²SCAN+rVV10": -0.15}}, {"quantity": "largest rise, with further reactions", "definition": "Each method's own largest rise from one state to a later one, between the reactants and the products, among the states that it calculated. In r²SCAN+rVV10 it's from the path's end to the products apart. It isn't that of the equation as written, since other bonds have changed too (in the path's end, O74–H95 formed, and O82–H95 parted).", "eV": {"r²SCAN+rVV10": 1.31, "HSE06-D3(BJ)": 1.24, "rev-vdW-DF2": 1.18, "RPBE": 0.87, "ωB97M-V": 1.38}, "agreement": "The slab's 4 methods with dispersion span 0.20 eV, or 15% of r²SCAN+rVV10's value.", "zero_point_term_to_add_eV": {"r²SCAN+rVV10": -0.1}}, {"quantity": "adsorption energy", "definition": "The energy of the path's start less that of the reactants apart. It's negative where the gas binds, before it reacts. Only places near the reacting sites were searched.", "eV": {"r²SCAN+rVV10": -0.72, "HSE06-D3(BJ)": -0.69, "rev-vdW-DF2": -0.61, "RPBE": -0.16, "ωB97M-V": -0.55}, "agreement": "The slab's 4 methods with dispersion agree on the sign, and span 0.17 eV, or 24% of r²SCAN+rVV10's value. RPBE, without dispersion, has the same sign as r²SCAN+rVV10.", "zero_point_term_to_add_eV": {"r²SCAN+rVV10": 0.03}}, {"quantity": "reaction energy", "definition": "The energy of the products apart less that of the reactants apart. It's negative where the step releases energy. The surface after was relaxed from this path's end, and may not be in its lowest form.", "eV": {"r²SCAN+rVV10": -0.31, "HSE06-D3(BJ)": -0.46, "rev-vdW-DF2": -0.32, "RPBE": -0.37, "ωB97M-V": -0.3}, "agreement": "The slab's 4 methods with dispersion agree on the sign, and span 0.16 eV, or 52% of r²SCAN+rVV10's value. RPBE, without dispersion, has the same sign as r²SCAN+rVV10.", "zero_point_term_to_add_eV": {"r²SCAN+rVV10": 0.05}}, {"quantity": "reaction energy before anything leaves, with further reactions", "definition": "The energy of the path's end less that of the reactants apart. It isn't that of the equation as written, since other bonds have changed too (in the path's end, O74–H95 formed, and O82–H95 parted).", "eV": {"r²SCAN+rVV10": -1.62, "HSE06-D3(BJ)": -1.69, "rev-vdW-DF2": -1.49, "RPBE": -1.24, "ωB97M-V": -1.68}, "agreement": "The slab's 4 methods with dispersion agree on the sign, and span 0.20 eV, or 12% of r²SCAN+rVV10's value. RPBE, without dispersion, has the same sign as r²SCAN+rVV10.", "zero_point_term_to_add_eV": {"r²SCAN+rVV10": 0.14}}, {"quantity": "desorption energy of what leaves, with further reactions", "definition": "The energy of the products apart less that of the path's end. It includes the surface's relaxation afterwards, and no barrier to it was searched for. It isn't that of the equation as written, since other bonds have changed too (in the path's end, O74–H95 formed, and O82–H95 parted).", "eV": {"r²SCAN+rVV10": 1.31, "HSE06-D3(BJ)": 1.24, "rev-vdW-DF2": 1.18, "RPBE": 0.87, "ωB97M-V": 1.38}, "agreement": "The slab's 4 methods with dispersion agree on the sign, and span 0.20 eV, or 15% of r²SCAN+rVV10's value. RPBE, without dispersion, has the same sign as r²SCAN+rVV10.", "zero_point_term_to_add_eV": {"r²SCAN+rVV10": -0.1}}], "notes": ["A separate search over sites and conformers found no product of this equation alone that lies more than 0.05 eV below this path's."], "states": {"about": "All of these are r²SCAN+rVV10's, unless a key names another method. An atom's number is its place in the cell, and a bonded neighbour is any atom within about 1.3 times the sum of the covalent radii, which at a saddle can be a mere contact. Energies count from the surface before the step, with any arriving gas far away. An imaginary wavenumber is from DFT's curvature along a direction that the optimiser's model gave, so its size is a lower limit. Stiff vibrations are the harmonic ones above 1300 cm⁻¹, of the atoms around the reacting bonds alone. A slab's gap and edges are those of the whole thin slab at its k-points, surface states and underside included, so they aren't the material's own. Where a molecule has no bound empty level, its LUMO is a state of its box. The dipole is the whole cell's, and is positive where its positive end is on top.", "in_order": [{"state": "the surface before the step", "is": "a minimum", "lengths_Å": {"O82–In63": 2.12, "O82–Ga84": 1.9}, "stiff_vibrations_per_cm": [3447], "bonded_neighbours_Å": {"In63": "O76 1.96, O68 2.01, O82 2.12, O72 2.21", "O82": "H95 0.98, Ga84 1.90, In63 2.12", "Ga84": "O69 1.81, O72 1.83, O79 1.89, O82 1.90"}, "bader_charges_e": {"In63": 1.86, "O82": -1.24, "Ga84": 1.93}, "gap_eV": {"r²SCAN+rVV10": 1.78, "HSE06-D3(BJ)": 2.92}, "band_edges_from_the_vacuum_eV": {"r²SCAN+rVV10": {"highest_filled": -6.96, "lowest_empty": -5.18}, "HSE06-D3(BJ)": {"highest_filled": -7.81, "lowest_empty": -4.89}}, "dipole_e_Å": -1.11}, {"state": "the arriving gas", "is": "a molecule of HBr", "lengths_Å": {"Br96–H97": 1.42}, "stiff_vibrations_per_cm": [2637], "bonded_neighbours_Å": {"Br96": "H97 1.42", "H97": "Br96 1.42"}, "bader_charges_e": {"Br96": -0.13, "H97": 0.13}, "homo_lumo_gap_eV": {"r²SCAN+rVV10": 6.8, "HSE06-D3(BJ)": 7.31}}, {"state": "the path's start", "is": "a minimum", "energy_eV": -0.72, "lengths_Å": {"In63–Br96": 2.84, "O82–H97": 3.57, "Br96–H97": 1.5, "O82–In63": 2.13, "O82–Ga84": 1.89}, "stiff_vibrations_per_cm": [1762, 3434], "bonded_neighbours_Å": {"In63": "O76 1.97, O68 2.03, O82 2.13, O72 2.32, Br96 2.84", "O82": "H95 0.98, Ga84 1.89, In63 2.13", "Ga84": "O72 1.82, O69 1.82, O82 1.89, O79 1.90", "Br96": "H97 1.50, In63 2.84", "H97": "Br96 1.50"}, "bader_charges_e": {"In63": 1.86, "O82": -1.24, "Ga84": 1.93, "Br96": -0.26, "H97": 0.25, "sum over the atoms from the gas": -0.01}, "gap_eV": {"r²SCAN+rVV10": 1.89, "HSE06-D3(BJ)": 3.05}, "dipole_e_Å": -0.98}, {"state": "the saddle", "is": "a saddle", "energy_eV": -0.32, "lengths_Å": {"In63–Br96": 2.83, "O82–H97": 1.47, "Br96–H97": 1.54, "O82–In63": 2.22, "O82–Ga84": 1.92}, "angles_deg": {"H97–Br96–In63": 61, "O82–In63–Br96": 69, "Br96–H97–O82": 148, "In63–O82–H97": 82, "Ga84–O82–H97": 147}, "imaginary_wavenumber_per_cm": 256, "stiff_vibrations_per_cm": [1464, 2651], "bonded_neighbours_Å": {"In63": "O76 1.96, O68 2.01, O82 2.22, O72 2.31, Br96 2.83", "O82": "H95 1.02, Ga84 1.92, In63 2.22", "Ga84": "O69 1.81, O72 1.82, O79 1.89, O82 1.92", "Br96": "H97 1.54, In63 2.83", "H97": "Br96 1.54"}, "bader_charges_e": {"In63": 1.84, "O82": -1.26, "Ga84": 1.92, "Br96": -0.35, "H97": 0.37}, "gap_eV": {"r²SCAN+rVV10": 1.79, "HSE06-D3(BJ)": 2.94}, "dipole_e_Å": -1.09}, {"state": "the path's end", "is": "a minimum", "energy_eV": -1.62, "lengths_Å": {"In63–Br96": 2.48, "O82–H97": 0.96, "Br96–H97": 3.61, "O82–In63": 2.18, "O82–Ga84": 1.89}, "stiff_vibrations_per_cm": [3633, 3805], "bonded_neighbours_Å": {"In63": "O76 1.98, O68 2.06, O82 2.18, Br96 2.48", "O82": "H97 0.96, Ga84 1.89, In63 2.18", "Ga84": "O72 1.78, O69 1.83, O82 1.89, O79 1.94", "Br96": "In63 2.48", "H97": "O82 0.96"}, "bader_charges_e": {"In63": 1.79, "O82": -1.27, "Ga84": 1.93, "Br96": -0.55, "H97": 0.61}, "gap_eV": {"r²SCAN+rVV10": 1.76, "HSE06-D3(BJ)": 2.64}, "dipole_e_Å": -1.17, "other_bonds_since_the_reactants": "O74–H95 formed, and In63–O72 and O82–H95 parted"}, {"state": "the surface after the step", "is": "a minimum", "lengths_Å": {"In63–Br96": 2.61}, "bonded_neighbours_Å": {"In63": "O76 1.96, O68 1.99, O72 2.21, Br96 2.61", "Ga84": "O69 1.80, O72 1.82, O79 1.88, Br96 2.44", "Br96": "Ga84 2.44, In63 2.61"}, "bader_charges_e": {"In63": 1.78, "Ga84": 1.82, "Br96": -0.47}, "gap_eV": {"r²SCAN+rVV10": 1.77, "HSE06-D3(BJ)": 2.91}, "band_edges_from_the_vacuum_eV": {"r²SCAN+rVV10": {"highest_filled": -6.87, "lowest_empty": -5.1}, "HSE06-D3(BJ)": {"highest_filled": -7.71, "lowest_empty": -4.8}}, "dipole_e_Å": -1.04, "other_bonds_since_the_reactants": "Ga84–Br96 formed"}, {"state": "the leaving gas", "is": "a molecule of H₂O", "lengths_Å": {"O82–H97": 0.96}, "stiff_vibrations_per_cm": [1642, 3813, 3913], "bonded_neighbours_Å": {"O82": "H97 0.96, H95 0.96", "H97": "O82 0.96"}, "bader_charges_e": {"O82": -1.14, "H97": 0.57}, "homo_lumo_gap_eV": {"r²SCAN+rVV10": 7.22, "HSE06-D3(BJ)": 7.97}}]}, "structures": {"about": "Positions in Å of the reacting groups and the atoms that hold them, with the vacuum along +z. The minima and saddles are r²SCAN+rVV10's. The slab is periodic in its plane, so two bonded atoms may be printed a cell apart.", "the path's start": "In63 2.02 2.91 16.17; O68 1.31 1.45 14.96; O69 -0.35 6.79 16.48; O72 1.28 4.63 14.80; O74 -1.41 2.03 15.48; O76 3.88 3.54 16.39; O79 -1.97 4.97 15.75; O82 0.26 3.66 17.11; Ga84 -0.09 5.08 15.91; H95 -0.42 2.98 16.89; Br96 2.39 1.00 18.24; H97 1.06 0.32 18.07", "the saddle": "In63 2.05 2.92 16.16; O68 1.29 1.44 15.03; O69 -0.37 6.80 16.49; O72 1.29 4.64 14.82; O74 -1.43 2.04 15.49; O76 3.89 3.56 16.37; O79 -1.99 5.00 15.69; O82 0.08 3.56 16.98; Ga84 -0.12 5.11 15.87; H95 -0.54 2.86 16.56; Br96 1.79 2.21 18.89; H97 0.64 2.98 18.21", "the path's end": "In63 2.10 2.53 16.60; O68 1.12 1.46 15.13; O69 -0.34 6.80 16.47; O72 1.06 4.54 14.56; O74 -1.60 2.01 15.62; O76 3.69 3.67 16.29; O79 -1.96 4.97 15.82; O82 0.37 3.75 17.12; Ga84 -0.03 5.10 15.86; H95 -0.97 2.28 16.31; Br96 2.33 1.04 18.56; H97 0.19 3.90 18.05"}, "notes_on_the_results": {"doubts": ["The search met a form of the surface 0.36 eV below the one that it began from, and energies count from the lower. A state that doesn't share that form may be too high by about as much.", "By the path's end, O74–H95 formed, and O82–H95 parted too. The equation doesn't show that, and the energies include it."]}, "run_times": ["search for the lowest product with the learned potential PET-MAD and D3(BJ), 2 runs (95 to 97 atoms): 193 to 216 s each on 16 vCPUs (AMD EPYC, Intel Xeon).", "r²SCAN+rVV10 relaxation, with the learned potential PET-MAD choosing the steps, 12 runs (93 to 97 atoms): 34 to 221 s each on 16 vCPUs (AMD EPYC, AMD EPYC 9755, Intel Xeon, Intel Xeon 6975P-C).", "r²SCAN+rVV10 single point, with a search for lower electronic states, 15 runs (93 to 97 atoms): 43 to 169 s each on 16 vCPUs (AMD EPYC, AMD EPYC 9755, Intel Xeon, Intel Xeon 6975P-C).", "r²SCAN+rVV10 relaxation of a molecule in the DFT code, with the learned potential PET-MAD choosing the steps, 2 runs (2 to 3 atoms): 13 to 30 s each on 8 vCPUs (AMD EPYC, AMD EPYC 9755).", "r²SCAN+rVV10 single point of a molecule in the DFT code, with a search for lower electronic states, 2 runs (2 to 3 atoms): 16 to 28 s each on 8 vCPUs (AMD EPYC, AMD EPYC 9755).", "relaxations with the learned potential PET-MAD and D3(BJ), 2 runs (94 to 95 atoms): 87 to 135 s each on 8 vCPUs (Intel Xeon).", "search for the step's paths with the learned potential PET-MAD and D3(BJ) (97 atoms): 2,578 s on 16 vCPUs (Intel Xeon).", "starts for a second search with the learned potential PET-MAD and D3(BJ) (97 atoms): 217 s on 8 vCPUs (AMD EPYC).", "searches for saddles and their ends with a learned potential, and not DFT (97 atoms): 88 s on one shared H100.", "single points on a second search's paths with the learned potential PET-MAD and D3(BJ) (97 atoms): 139 s on 4 vCPUs (Intel Xeon).", "r²SCAN+rVV10 search for saddles and their ends in the DFT code, with the learned potential PET-MAD choosing the steps (97 atoms): 861 s on 16 vCPUs (Intel Xeon).", "first guesses at the step's saddles with the learned potential PET-MAD and D3(BJ) (97 atoms): 387 s on 16 vCPUs (AMD EPYC).", "relaxations with a learned potential, and not DFT (94 atoms): 24 s on one shared H100.", "checks of the proposed structures with the learned potential PET-MAD and D3(BJ) (97 atoms): 53 s on 8 vCPUs (AMD EPYC).", "rev-vdW-DF2 single point of a molecule in the DFT code, with a search for lower electronic states, 2 runs (2 to 3 atoms): 11 to 18 s each on 8 vCPUs (AMD EPYC, AMD EPYC 9755).", "RPBE single point of a molecule in the DFT code, with a search for lower electronic states, 2 runs (2 to 3 atoms): 6 to 18 s each on 8 vCPUs (AMD EPYC, AMD EPYC 9755).", "HSE06-D3(BJ) single point of a molecule in the DFT code, with a search for lower electronic states, 2 runs (2 to 3 atoms): 13 to 18 s each on 8 vCPUs (AMD EPYC, AMD EPYC 9755).", "ωB97M-V single point of a molecule in the DFT code, with a search for lower electronic states, 2 runs (2 to 3 atoms): 33 to 89 s each on 8 vCPUs (AMD EPYC, AMD EPYC 9755).", "rev-vdW-DF2 single point, with a search for lower electronic states (95 atoms): 96 s on 16 vCPUs (AMD EPYC).", "RPBE single point, with a search for lower electronic states (95 atoms): 104 s on 16 vCPUs (Intel Xeon).", "HSE06-D3(BJ) single point, with a search for lower electronic states (95 atoms): 256 s on 16 vCPUs (Intel Xeon).", "ωB97M-V single point, with a search for lower electronic states (95 atoms): 692 s on 16 vCPUs (Intel Xeon).", "rev-vdW-DF2 single points on 4 structures in the DFT code, with a search for lower electronic states (97 atoms): 224 s on 16 vCPUs (Intel Xeon 6975P-C).", "RPBE single points on 4 structures in the DFT code, with a search for lower electronic states (97 atoms): 209 s on 16 vCPUs (AMD EPYC 9755).", "HSE06-D3(BJ) single points on 4 structures in the DFT code, with a search for lower electronic states (97 atoms): 777 s on 16 vCPUs (AMD EPYC).", "ωB97M-V single points on 4 structures in the DFT code, with a search for lower electronic states (97 atoms): 2,353 s on 16 vCPUs (AMD EPYC).", "r²SCAN+rVV10 force constants by finite differences in the DFT code, 5 runs (94 to 97 atoms): 846 to 1,118 s each on 16 vCPUs (AMD EPYC 9755, Intel Xeon 6975P-C).", "r²SCAN+rVV10 force constants by finite differences in the DFT code, 2 runs (2 to 3 atoms): 20 to 115 s each on 8 vCPUs (AMD EPYC, AMD EPYC 9755)."]}